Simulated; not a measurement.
{"formula": "Hf2NiP2", "space_group": "P6_3/mmc", "property": "Bader charges", "method": {"name": "r²SCAN, with Bader's analysis of the density", "program": "our DFT code", "known_error": "In our tests on over 100 crystals, our DFT code's and VASP's mean charges of an element differed by 0.01 e in the median, and by about 0.3 e at most, in perchlorates, where our DFT code's match a calculation with all the electrons."}, "notes": ["Sites are numbered by element in the order of the structure's list, and are given only where an element's atoms differ by 0.05 e or more.", "A Bader charge is not an oxidation state: in a salt it's usually smaller, and in an alloy it also counts how the atoms share the space.", "Our own script averages the atoms' charges, and gives any maximum of the density on a bond between two like atoms of a non-metal or metalloid to those atoms.", "Electrons between the atoms, as in an electride, count as an atom's unless the density has a maximum there.", "The values leave out spin–orbit coupling."], "values": {"mean_charges_e": {"Hf": 1.77, "Ni": -0.49, "P": -1.53}, "charges_of_unlike_sites_e": {"P1": -1.86, "P2": -1.19}, "mean_basin_volumes_Å3": {"Hf": 13.1, "Ni": 12.2, "P": 19.7}}, "structure": {"cell": {"a": 3.728, "c": 12.908}, "sites": [["Hf", "4f", "1/3", "2/3", 0.61], ["Ni", "2b", 0, 0, 0.25], ["P", "2a", 0, 0, 0], ["P", "2c", "1/3", "2/3", 0.25]], "relaxed_in": "r²SCAN", "starting_structure": "a calculated one from the Alexandria database"}, "ground_state": {"method": "r²SCAN", "program": "our DFT code", "energy_above_hull_meV_per_atom": 0, "magnetic_order": "none"}, "run_times": {"this_property": ["Our DFT code, r²SCAN single point with Bader charges (10 atoms, 676 k-points): 26 s on 4 vCPUs (AMD EPYC)."]}}